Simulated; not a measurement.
{"formula": "BaSn2O2(OH)2", "space_group": "P2_1/m", "property": "Bader charges", "method": {"name": "r²SCAN+rVV10, with Bader's analysis of the density", "program": "our DFT code", "known_error": "In our tests on over 100 crystals, our DFT code's and VASP's mean charges of an element differed by 0.01 e in the median, and by about 0.3 e at most, in perchlorates, where our DFT code's match a calculation with all the electrons."}, "notes": ["Sites are numbered by element in the order of the structure's list, and are given only where an element's atoms differ by 0.05 e or more.", "A Bader charge is not an oxidation state: in a salt it's usually smaller, and in an alloy it also counts how the atoms share the space.", "Our own script averages the atoms' charges, and gives any maximum of the density on a bond between two like atoms of a non-metal or metalloid to those atoms.", "The values leave out spin–orbit coupling.", "The remaining notes are on the crystal's structure and ground state.", "The gap in r²SCAN+rVV10 is typically 20 to 30% too narrow, by our tests."], "structure": {"cell": {"a": 7.181, "b": 5.731, "c": 7.514, "beta": 108.46}, "sites": [["Ba", "2e", 0.191, 0.25, 0.4351], ["Sn", "2e", 0.0873, 0.25, 0.8927], ["Sn", "2e", 0.6475, 0.25, 0.1425], ["O", "2e", 0.5289, 0.25, 0.3593], ["O", "2e", 0.7942, 0.25, 0.7081], ["O", "4f", 0.1466, 0.5013, 0.7247], ["H", "2e", 0.6348, 0.25, 0.4805], ["H", "2e", 0.7042, 0.25, 0.7808]], "relaxed_in": "r²SCAN+rVV10", "starting_structure": "a measured one from the Crystallography Open Database"}, "values": {"mean_charges_e": {"Ba": 1.63, "Sn": 1.28, "O": -1.33, "H": 0.57}, "charges_of_unlike_sites_e": {"O1": -1.34, "O2": -1.29, "O3": -1.35, "H1": 0.6, "H2": 0.54}, "mean_basin_volumes_Å3": {"Ba": 25.4, "Sn": 25.1, "O": 16.4, "H": 2.6}}, "ground_state": {"method": "r²SCAN+rVV10", "program": "our DFT code", "energy_above_hull_meV_per_atom": 30, "magnetic_order": "none"}, "notes_on_the_results": {"notes": ["The remaining notes are on the crystal's structure and ground state.", "The crystal's relaxation began in space group P2_1 with 18 atoms in the primitive cell, and ended within 0.03 Å of the higher symmetry of space group P2_1/m."]}, "run_times": {"this_property": ["Our DFT code, r²SCAN+rVV10 single point with Bader charges (18 atoms, 150 k-points): 19 s on 16 vCPUs (AMD EPYC)."]}}